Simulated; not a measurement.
{"formula": "PbZrO3", "space_group": "Amm2", "property": "barrier to an ion's migration", "of": {"ion": "Pb", "charge": 2, "mechanism": "vacancy", "path": "the easiest"}, "method": {"name": "r²SCAN in a supercell, on paths from nudged elastic bands in the learned potential PET-MAD", "program": "The DFT code, with UPET 0.3.1 and ASE 3.30 for the paths", "known_error": "For doubly charged ions in crystals without moments we have compared only four barriers with measurements, which plain r²SCAN missed by 0.1 to 0.3 eV, three of them too low; the highest of those barriers is about 2.7 eV."}, "notes": ["The barrier is the least energy, above the lowest form of one isolated vacancy, at which the hops that were found join into an endless path. The energy to make the vacancy, its binding to other defects, and zero-point motion are left out.", "The supercell has 80 atoms and repeats every 11.8 Å, with the crystal's lattice held. The vacancy is made by removing Pb²⁺, against a uniform background charge, so no polaron goes with it.", "The potential's own figures and the size corrections come from structures that the learned potential PET-MAD relaxed and DFT didn't. The potential was trained on r²SCAN, and has no notion of charge.", "Each energy has its own size correction, for the strain between the defect and its periodic copies, which the potential finds in a cell of 320 atoms. By a sum over point charges, the charge's interaction with its copies makes the barrier too high by about 0.7 eV divided by the static permittivity, which wasn't calculated.", "The search follows a limited number of forms and hops, and can miss a lower path.", "Fixed settings of the search for hops, unless a run says otherwise: BFGS relaxes the defect's forms to 0.015 eV/Å or for 150 steps, whichever comes first. Each hop is first relaxed halfway along, in up to 5 of the roomiest ways past the atoms in between. Only hops that may bear on a barrier, and a few more, get a band, by one of those ways. Another way gets one only if its middle lies below that band's top, so a lower way can be missed. A band starts with 5 to 9 images between its ends, and has springs of 1 eV/Å² and the improved tangent. FIRE moves it to 0.3 eV/Å or for 25 steps, and then, with its top image climbing and looser limits for the others, to 0.04 eV/Å or for 80 steps. A band that passes a resting place is split there. A top image that hasn't settled is then moved on its own, by BFGS. A hop is given up if its ends relax to other places, if over 0.12 eV/Å is left on its top image, or if an atom jumps over 2.2 Å between images. In a larger cell BFGS relaxes each form and saddle to 0.01 eV/Å or for 110 steps, with a saddle kept from moving along its band. Any band still running 120 minutes into the search is stopped, and so is any relaxation at 180 minutes.", "Fixed settings of DFT's correction of a hop: it takes up to 10 quasi-Newton steps, which start from the potential's force constants and move no atom over 0.2 Å. They end once the next is predicted to change the energy by under 0.02 eV, or 0.06 after the last that is allowed, and that change is added. A saddle whose first forces reach 0.15 eV/Å (rms) is also tested by a step off it, if any step is left.", "The values leave out spin–orbit coupling.", "The remaining notes are on the crystal's structure and ground state.", "A real form can lie above another if it is made at high pressure or temperature. DFT can also misrank two forms, as r²SCAN puts rutile above anatase, and hcp Co above bcc.", "The gap in r²SCAN is typically 20 to 30% too narrow, by our tests.", "With spin–orbit coupling a gap in r²SCAN is usually too narrow, so it needn't be nearer the real one than the gap without."], "caution": "Some of these results are doubtful; see the notes after them.", "values": {"barrier_eV": 2.9, "path_crosses_the_crystal": "along a", "hops_calculated_in_DFT": [{"between": "two Pb sites", "length_Å": 4.13, "direction": "along a", "saddle_above_the_lowest_form_eV": 2.9}, {"between": "two Pb sites", "length_Å": 4.21, "direction": "along ⟨011⟩", "saddle_above_the_lowest_form_eV": 3.13}], "neighbours_of_the_moving_ion": {"at_the_limiting_saddle": "4 O at 2.30 to 2.40 Å and 4 Zr at 3.10 to 3.19 Å", "nearest_other_atom_there": "O at 3.39 Å", "nearest_O_there_had_they_not_moved": "1.92 to 2.30 Å", "nearest_O_when_it_is_on_its_lattice_site": "5 at 2.34 to 2.65 Å"}, "size_correction_in_the_barrier_eV": 0.13, "by_the_learned_potential_alone": {"barrier_eV": 2.76, "energies_along_the_limiting_hop_without_size_correction_eV": [0.0, 0.14, 1.1, 2.63, 1.83, 0.79, 0.31, 0.12, 0.0], "limiting_hop_bows_by_Å": 0.4}}, "structure": {"cell": {"a": 4.134, "b": 5.894, "c": 6.024}, "sites": [["Pb", "2a", 0, 0, 0], ["Zr", "2b", 0.5, 0, 0.4408], ["O", "2a", 0, 0, 0.389], ["O", "4e", 0.5, 0.2342, 0.1516]], "relaxed_in": "r²SCAN", "starting_structure": "a calculated one from the Materials Project"}, "ground_state": {"method": "r²SCAN", "program": "dft", "energy_above_hull_meV_per_atom": 41, "magnetic_order": "none"}, "notes_on_the_results": {"notes": ["In PET-MAD the perfect supercell is slightly unstable: relaxed from small random shifts, its atoms end up to 0.28 Å from their sites, and its energy falls by 5.6 meV per atom, or 0.45 eV in all. The hops are those of the distorted supercell, with one of each kind standing for the rest.", "On the potential's vacancy and saddle, r²SCAN found forces of 0.22 eV/Å (rms). Relaxing them in r²SCAN moved atoms by up to 0.11 Å. That took 1 step for the vacancy and 2 steps for the saddle.", "Of 5 candidate hops, the potential has a finished band for 2. Those with no finished band include one of 5.89 Å along b, whose roughly relaxed middle lies at 4.84 eV.", "Joining hops into one network in all three directions takes 3.13 eV, by a calculation that rests partly on structures which only the potential relaxed.", "In the supercell the potential has 2.63 eV for the saddle that limits its own easiest path, and on the same structures, with no atom moved, a second potential, PET-OMat, has 2.40 eV.", "The remaining notes are on the crystal's structure and ground state.", "Another structure of this formula, a measured one (COD 2003071) in space group Pbam, lies 8 meV per atom below the crystal."]}, "run_times": {"this_property": ["The learned potential PET-MAD, relaxations and nudged elastic bands for a vacancy's hops, then single points of the smaller cell in PET-OMat (79 atoms, at least 2 paths, minima and saddles relaxed again with 319 atoms): 6.2 min on 16 vCPUs (Intel Xeon).", "The learned potential PET-MAD, finite-difference Hessian to precondition DFT's steps, 3 runs (79 atoms): 65 s to 1.7 min each on 4 vCPUs (AMD EPYC), summing to 3.9 min.", "r²SCAN single point, 11 runs (79 atoms, 1 k-point, charged cell): 21 to 35 s each on 4 vCPUs (AMD EPYC), summing to 4.6 min.", "Together these used 2.2 vCPU-hours."]}}